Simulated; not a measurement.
{"formula": "SrTiGe2O7", "space_group": "C2", "property": "Seebeck coefficient against doping and temperature", "of": {"carriers": "electrons"}, "method": {"name": "Boltzmann equation at a constant relaxation time, on HSE06's bands with spin–orbit coupling, as our own script fitted them to its levels and r²SCAN's", "program": "The DFT code and BoltzTraP2 26.3.1", "known_error": "In our only tests with gaps over 1 eV in r²SCAN, on three oxides and TiCoSb, whose gaps reach 2.2 eV, it fell short of all 14 measured coefficients, typically by a third."}, "notes": ["BoltzTraP2 interpolated the bands from 138 k-points that symmetry leaves distinct, and misses further points near the edges by about 1 meV.", "Each mass is that of one parabolic band with as many electrons and the same conductivity or Seebeck coefficient.", "The values without an axis are for grains of all orientations side by side. In so low a symmetry the axes are the conductivity's principal ones, which are found anew at each doping and temperature.", "While one sign of carrier conducts, the coefficient depends on how the relaxation time changes with energy, and not on its length. The second set of values has scattering in proportion to the density of states, which in doped crystals missed measurements by more, nearly always falling short, and sometimes had the wrong sign.", "Doping only moves the Fermi level in the static crystal's bands, which is crude at 10²¹ per cm³. Phonon drag and polarons are left out, and whether the crystal can be so doped or so heated isn't calculated.", "The remaining notes are on the crystal's structure and ground state.", "In a wide-gap oxide of Ti, V, Nb, Ta, Mo or W, the gap in r²SCAN is typically 0 to 15% below the measured edge of absorption, by our tests."], "caution": "Some of these results are doubtful; see the notes after them.", "values": {"net_doping_per_cm3": [1e+18, 1e+19, 1e+20, 1e+21], "seebeck_coefficient_microvolt_per_K": {"300 K": [-749, -551, -354, -162], "600 K": [-798, -599, -401, -200], "900 K": [-821, -623, -424, -223]}, "seebeck_coefficient_with_scattering_by_density_of_states_microvolt_per_K": {"300 K": [-663, -465, -270, -95], "600 K": [-755, -556, -358, -162], "900 K": [-793, -594, -396, -197]}, "seebeck_coefficient_by_axis_microvolt_per_K": {"best conducting": {"300 K": [-756, -557, -360, -169], "600 K": [-802, -604, -405, -204], "900 K": [-822, -624, -425, -224]}, "second": {"300 K": [-741, -543, -345, -152], "600 K": [-788, -589, -390, -189], "900 K": [-809, -611, -412, -210]}, "third": {"300 K": [-738, -540, -343, -154], "600 K": [-806, -607, -409, -211], "900 K": [-850, -652, -453, -256]}}, "conductivity_over_relaxation_time_1e18_per_ohm_m_s": {"300 K": [0.0049, 0.049, 0.48, 4.1], "600 K": [0.0025, 0.025, 0.24, 2.2], "900 K": [0.0016, 0.016, 0.16, 1.5]}, "conductivity_over_relaxation_time_by_axis_1e18_per_ohm_m_s": {"best conducting": {"300 K": [0.0084, 0.083, 0.82, 7.2], "600 K": [0.0044, 0.044, 0.44, 4.0], "900 K": [0.0029, 0.029, 0.29, 2.6]}, "second": {"300 K": [0.0049, 0.049, 0.48, 4.0], "600 K": [0.0023, 0.023, 0.23, 2.0], "900 K": [0.0014, 0.014, 0.14, 1.3]}, "third": {"300 K": [0.0014, 0.014, 0.14, 1.1], "600 K": [0.00071, 0.0071, 0.07, 0.63], "900 K": [0.0005, 0.005, 0.049, 0.46]}}, "fermi_level_above_the_conduction_band_bottom_eV": {"300 K": [-0.16, -0.1, -0.04, 0.02], "600 K": [-0.4, -0.28, -0.16, -0.03], "900 K": [-0.64, -0.46, -0.28, -0.1]}, "conductivity_mass_in_electron_masses": {"300 K": [5.8, 5.8, 5.9, 6.9], "600 K": [11, 11, 12, 13], "900 K": [18, 18, 18, 19]}, "seebeck_mass_in_electron_masses": {"300 K": [7.2, 7.2, 7.2, 6.8], "600 K": [5.3, 5.3, 5.2, 4.8], "900 K": [4.2, 4.2, 4.2, 3.9]}, "highest_power_factor_over_relaxation_time_1e10_W_per_m_K2_s": {"300 K": 11, "600 K": 8.8, "900 K": 7.2}, "doping_at_that_power_factor_per_cm3": {"300 K": 7e+20, "600 K": 1e+21, "900 K": 1e+21}, "seebeck_coefficient_at_that_power_factor_microvolt_per_K": {"300 K": -187, "600 K": -200, "900 K": -223}, "gap_of_these_bands_eV": 4.81}, "structure": {"cell": {"a": 7.033, "b": 8.495, "c": 4.776, "beta": 98.83}, "sites": [["Sr", "2a", 0, 0, 0], ["Ti", "2a", 0, 0.5842, 0], ["Ge", "4c", 0.2214, 0.2637, 0.4328], ["O", "2b", 0, 0.1758, 0.5], ["O", "4c", 0.1222, 0.7705, 0.2539], ["O", "4c", 0.166, 0.4348, 0.2293], ["O", "4c", 0.2027, 0.6168, 0.7837]], "relaxed_in": "r²SCAN", "starting_structure": "a calculated one from the Alexandria database"}, "ground_state": {"method": "r²SCAN", "program": "dft", "energy_above_hull_meV_per_atom": 56, "magnetic_order": "none"}, "notes_on_the_results": {"notes": ["The electrons are so heavy that they may hop rather than move in bands, which the calculation assumes.", "The bands are r²SCAN's, corrected by a fit to HSE06's own levels at 58 k-points. Near the edges the fit misses a point that is left out of it by about 5 meV, on average.", "The bands have a gap of 4.81 eV, against a gap of 3.48 eV in r²SCAN with spin–orbit coupling.", "Within 0.3 eV of their bottom, the conduction bands have minima at a point near k = (0.47, 0, −0.51) (2 valleys, in one spin–orbit branch), at a point near k = (0.46, 0.01, −0.51) (2 valleys, in one spin–orbit branch, 0.02 eV higher), at Γ (one valley, 0.02 eV higher), at the zone-boundary point k = (0, 1, 0) (one valley, 0.03 eV higher) and further off at other points. Here k is in the reciprocal axes of the conventional cell. Valleys with a barrier of under 15 meV between them count as one. Where the coupling parts the spins, a valley that is named for a point may lie beside it.", "The highest power factor is sought among the dopings of 10¹⁷ to 10²¹ per cm³ that give the coefficient the carriers' own sign, and leave the Fermi level within 0.5 eV of the gap. At 600 and 900 K it is still rising at one of those limits."]}, "run_times": {"this_property": ["r²SCAN+SOC single point with band energies, 4 runs (11 atoms, 75 k-points): from 5 s (bands at 4 k-points) to 23 s (bands at 81 k-points) on 16 vCPUs, summing to 57 s.", "Gaussian-process model of a hybrid's correction to the bands, 3 runs: 1 to 3 s each on 4 vCPUs (AMD EPYC), summing to 6 s.", "HSE06+SOC single point with band energies, 2 runs (11 atoms, 24 k-points, light settings): 91 s (bands at 20 k-points) and 99 s (bands at 27 k-points) on 16 vCPUs.", "BoltzTraP2, band interpolation and Boltzmann transport (11 atoms, 22 bands, 138 irreducible k-points): 8 s on 4 vCPUs (AMD EPYC).", "BoltzTraP2, band interpolation and search for valleys (11 atoms, 22 bands, 138 irreducible k-points): 2 s on 4 vCPUs (AMD EPYC).", "Together these used 67 vCPU-minutes."]}}